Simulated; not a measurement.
{"property": "how strain changes a hop's barrier", "host": "silicon", "formula": "Si", "defect": "an interstitial Na", "symbol": "Na_i", "method": "Plane-wave PAW DFT, in a supercell of 256 sites with one k-point away from Γ, Gaussian smearing of 0.01 eV and no symmetry, at 0 K and without vibrations, dispersion or spin–orbit coupling. The starts are the lowest form and the highest saddle of the lowest path for long-range travel that a search with elastic bands had found in r²SCAN, without strain and with an older build. r²SCAN relaxed the atoms to 0.005 eV/Å without strain, and to 0.01 at each strain of the series. The saddle, to twice those forces, came from a minimum-mode search that tested its curvature and order once but not its ends, and was mostly followed by relaxations across that mode and our own Newton steps along it. HSE06 and PBEsol each moved the atoms again, without strain. Each method has its own lattice and elastic constants, and its cutoff's middle is 450 eV in r²SCAN, 390 eV in HSE06 and 390 eV in PBEsol. Each relaxed cell was searched for lower electronic states. A strained one starts from the unstrained structure and magnetic order, so another form may come lower under strain. Dipoles come from the stress less the perfect supercell's, averaged over the defect's own symmetry. Charged formation energies have Kumagai and Oba's correction, with r²SCAN's static permittivity and its slope in the strain. Their dipoles take the band edge's own slope, in place of the program's estimated offset. A barrier is a plain difference of energies.", "known_error": "This kind missed its check against measurements. The main methods missed five measured migration volumes, all small, by 93% of their mean size on average. Only one was in a host with a gap, germanium, where r²SCAN has the right sign but over twice the size. No saddle's anisotropy was checked. A migration volume can depend on the supercell's size, mostly in oxides and Ge. In r²SCAN a larger supercell changed 13 of 77 migration volumes by over 10% and 0.5 Å³, with a median of 19% among those. Ten of them were among the 32 in oxides, and two among the five in Ge.", "definitions": "Strain and stress are positive in tension. The conventional cell's a lies along x and its b in the plane of x and y, and tensors are listed as xx, yy, zz, yz, xz and xy. The elastic dipole is minus the formation energy's slope in the strain, with the atoms' chemical potentials fixed. The relaxation volume is that energy's slope in the pressure, where 1 Å³ is 6.24 meV/GPa. It's the crystal's change of volume at a fixed number of sites. An atom's listed neighbours are only its nearest, and may leave out bonds that are over about a tenth longer. A charged defect's values depend on where its electrons go, and have the Fermi level tied to the valence band's top unless they name the conduction band. Where a strain splits either edge, dipoles and slopes take its mean. The barrier is the saddle's energy over the lowest form's, which needn't lie beside it, and leaves out the defect's formation. The migration dipole is the saddle's less the mean over the lowest form's orientations, and a positive migration volume means that pressure raises the barrier. Under biaxial strain the crystal is a film on the named plane with a free face, and under uniaxial stress a bar along the named direction with free sides, both by linear elasticity. Slopes are for the printed orientation under each equivalent plane or direction. The series takes at each sign the one that lowers the energy most, as if the defect could turn, and does so for the form and the saddle separately, so it gives the easiest copy of this hop, which needn't be enough for long-range travel. The barrier's slopes hold only while a strain splits the lowest form's orientations by less than kT.", "notes": ["This charge needn't be the stable one at a given Fermi level."], "host_crystal": {"space_group": "Fd-3m", "a_b_c_Å": {"r²SCAN": [5.444, 5.444, 5.444], "HSE06": [5.439, 5.439, 5.439], "PBEsol": [5.432, 5.432, 5.432]}, "volume_per_atom_Å3": {"r²SCAN": 20.17, "HSE06": 20.11, "PBEsol": 20.04}, "bulk_modulus_GPa": {"r²SCAN": 97, "HSE06": 98, "PBEsol": 94}, "elastic_constants_in_r²SCAN_GPa": {"C11": 168, "C12": 61, "C44": 81}, "band_gap_eV": {"r²SCAN": 0.77, "HSE06": 1.14, "PBEsol": 0.47}, "gap_under_pressure_meV_per_GPa": {"r²SCAN": -17.7, "HSE06": -17.8, "PBEsol": -18.8}}, "lowest_form": {"charge": 1, "net_spin_μB": 0, "structure_in_r²SCAN": {"point_group_within_0.04_Å": "-43m", "in_words": "One Na lies between the sites, with 4 Si at 2.51 Å and 6 Si at 2.78 Å.", "nearest_atoms_Å": ["Na 0.00 0.00 0.00", "Si -1.45 -1.45 1.45", "Si 1.45 1.45 1.45", "Si 1.45 -1.45 -1.45", "Si -1.45 1.45 -1.45", "Si 0.00 0.00 -2.78", "Si 0.00 -2.78 0.00", "Si 2.78 0.00 0.00", "Si -2.78 0.00 0.00", "Si 0.00 2.78 0.00", "Si 0.00 0.00 2.78"]}, "Bader_charges_and_volumes_in_r²SCAN": "Na +0.77 e and 6.6 Å³", "elastic_dipole_eV": {"r²SCAN": [9.0, 9.0, 9.0, 0.0, 0.0, 0.0], "HSE06": [8.9, 8.9, 8.9, 0.0, 0.0, 0.0], "PBEsol": [8.6, 8.6, 8.6, 0.0, 0.0, 0.0]}, "relaxation_volume_Å3": {"r²SCAN": 14.9, "HSE06": 14.5, "PBEsol": 14.8}, "relaxation_volume_with_the_Fermi_level_at_the_conduction_band_Å3": {"r²SCAN": 12.1, "HSE06": 11.7, "PBEsol": 11.8}}, "saddle": {"charge": 1, "net_spin_μB": 0, "structure_in_r²SCAN": {"point_group_within_0.04_Å": "-3m", "in_words": "One Na lies between the sites, with 6 Si at 2.46 Å.", "nearest_atoms_Å": ["Na 0.00 0.00 0.00", "Si -2.21 -0.77 -0.77", "Si 0.77 2.21 -0.77", "Si -0.77 0.77 -2.21", "Si 0.77 -0.77 2.21", "Si -0.77 -2.21 0.77", "Si 2.21 0.77 0.77"]}, "elastic_dipole_eV": {"r²SCAN": [11.1, 11.1, 11.1, -3.7, 3.7, 3.7], "HSE06": [11.0, 11.0, 11.0, -3.6, 3.6, 3.6], "PBEsol": [10.5, 10.5, 10.5, -3.4, 3.4, 3.4]}, "relaxation_volume_Å3": {"r²SCAN": 18.4, "HSE06": 17.9, "PBEsol": 18.0}, "relaxation_volume_with_the_Fermi_level_at_the_conduction_band_Å3": {"r²SCAN": 15.6, "HSE06": 15.1, "PBEsol": 15.0}}, "hop": {"largest_moves_between_its_ends": "Na by (1.4, -1.4, -1.4) Å", "barrier_eV": {"r²SCAN": 1.2, "HSE06": 1.19, "PBEsol": 1.11}, "migration_dipole_eV": {"r²SCAN": [2.1, 2.1, 2.1, -3.7, 3.7, 3.7], "HSE06": [2.1, 2.1, 2.1, -3.6, 3.6, 3.6], "PBEsol": [1.9, 1.9, 1.9, -3.4, 3.4, 3.4]}, "migration_volume_Å3": {"r²SCAN": 3.5, "HSE06": 3.4, "PBEsol": 3.2}, "slopes_of_the_barrier": {"meV_per_%_of_biaxial_strain": {"(0 0 1), (0 1 0), (1 0 0)": {"r²SCAN": -27, "HSE06": -26, "PBEsol": -23}}, "meV_per_%_of_strain_under_uniaxial_stress": {"[1 1 0], [1 0 1], [0 1 -1]": {"r²SCAN": -51, "HSE06": -50, "PBEsol": -47}, "[1 -1 0], [1 0 -1], [0 1 1]": {"r²SCAN": 26, "HSE06": 26, "PBEsol": 26}}}, "classical_rates_with_an_assumed_prefactor_of_1e13_per_s": {"at_400_°C": {"log10_of_hops_per_s": {"r²SCAN": 4.0, "HSE06": 4.1, "PBEsol": 4.7}, "factor_at_1_GPa_of_pressure": {"r²SCAN": 0.69, "HSE06": 0.69, "PBEsol": 0.71}, "range_of_the_methods_in_decades": 0.7}, "at_1000_°C": {"log10_of_hops_per_s": {"r²SCAN": 8.2, "HSE06": 8.3, "PBEsol": 8.6}, "factor_at_1_GPa_of_pressure": {"r²SCAN": 0.82, "HSE06": 0.82, "PBEsol": 0.83}, "range_of_the_methods_in_decades": 0.4}}}, "agreement_of_the_methods": "Each of the defect's volumes and slopes has 3 methods. Of the 8 that aren't close to zero, they agree on every sign, and their range is a median 4% of the largest size.", "series_in_r²SCAN": {"hydrostatic_pressure": {"volume_change_%": [-1.5, 0.0, 1.5], "pressure_GPa": [1.5, 0.0, -1.4], "lowest_form": {"mean_distance_from_Na_to_its_10_nearest_Si_Å": [2.656, 2.67, 2.683]}, "saddle": {"mean_distance_from_Na_to_its_6_nearest_Si_Å": [2.45, 2.462, 2.473]}, "barrier_eV": [1.232, 1.2, 1.168]}, "biaxial_strain_on_(0 0 1)_unless_another_is_named": {"strain_%": [-2.0, -1.0, 0.0, 1.0, 2.0], "stress_GPa": [-3.91, -1.9, 0.0, 1.78, 3.46], "volume_change_per_unit_strain": 1.27, "lowest_form": {"mean_distance_from_Na_to_its_10_nearest_Si_Å": [2.647, 2.659, 2.67, 2.681, 2.693]}, "saddle": {"mean_distance_from_Na_to_its_6_nearest_Si_Å": [2.442, 2.452, 2.462, 2.472, 2.482]}, "barrier_eV": [1.247, 1.225, 1.2, 1.172, 1.141]}, "uniaxial_stress_along_[1 1 0]_unless_another_is_named": {"strain_%": [-1.0, 0.0, 1.0], "stress_GPa": [-1.76, 0.0, 1.69], "volume_change_per_unit_strain": 0.59, "lowest_form": {"mean_distance_from_Na_to_its_10_nearest_Si_Å": [2.665, 2.67, 2.675]}, "saddle": {"direction": ["[1 -1 0]", null, "[1 1 0]"], "mean_distance_from_Na_to_its_6_nearest_Si_Å": [2.46, 2.462, 2.469]}, "barrier_eV": [1.172, 1.2, 1.149]}}, "run_times": ["r²SCAN relaxation and search for lower states of the perfect supercell, in the DFT code (256 atoms): 158 s on 16 vCPUs (AMD EPYC).", "r²SCAN relaxation and search for lower states, in the DFT code (257 atoms): 135 s on 16 vCPUs (AMD EPYC).", "r²SCAN relaxations and searches for lower states under strain of the perfect supercell, in the DFT code, 4 runs (256 atoms): 170 to 331 s each on 16 vCPUs (AMD EPYC).", "r²SCAN relaxations and searches for lower states under strain, in the DFT code (257 atoms): 775 s on 16 vCPUs (AMD EPYC).", "r²SCAN saddle search and search for lower states, in the DFT code (257 atoms): 371 s on 16 vCPUs (AMD EPYC).", "r²SCAN saddle searches and searches for lower states under strain, in the DFT code (257 atoms): 741 s on 16 vCPUs (AMD EPYC).", "HSE06 relaxation and search for lower states of the perfect supercell, in the DFT code (256 atoms): 30 s on one H200.", "HSE06 relaxation and search for lower states, in the DFT code (257 atoms): 36 s on one H100.", "HSE06 saddle search and search for lower states, in the DFT code (257 atoms): 38 s on one H200.", "PBEsol relaxation and search for lower states of the perfect supercell, in the DFT code (256 atoms): 60 s on 16 vCPUs (AMD EPYC).", "PBEsol relaxation and search for lower states, in the DFT code (257 atoms): 63 s on 16 vCPUs (AMD EPYC).", "PBEsol saddle search and search for lower states, in the DFT code (257 atoms): 71 s on 16 vCPUs (AMD EPYC)."]}